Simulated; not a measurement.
{"formula": "Ca3AsBr3", "space_group": "Pm-3m", "property": "large polarons", "method": {"name": "r²SCAN+rVV10, by Fröhlich's model and Feynman's solution of it, from the band masses, the Born charges and the vibrations at Γ, with the response to a field in r²SCAN", "program": "dft", "known_error": "In our tests on six simple semiconductors and halides, the electrons' coupling lay within 20% of the value that follows from measurements in five (listed by Devreese, arXiv:cond-mat/0004497) and was half of it in CuCl (whose measured phonon we took from memory), and holes, edges of d or f bands and compounds of Pb, Bi or Po weren't tested."}, "notes": ["Spin–orbit coupling is left out. Where an edge is made of the levels of As or Br, other than s levels, it can change that carrier's mass severalfold, and the other values change with the mass.", "Masses are in electron masses, at the polar phonons' energy from each band edge, and α is the Fröhlich coupling. The model leaves out short-range forces, which can trap a carrier whatever its α.", "The remaining notes are on the crystal's structure and ground state.", "The gap in r²SCAN+rVV10 is typically 20 to 30% too narrow, by our tests."], "values": {"electron_frohlich_coupling": 1.8, "electron_polaron_binding_meV": 52, "electron_polaron_mass_m_e": 0.7, "hole_frohlich_coupling": 1.78, "hole_polaron_binding_meV": 51, "hole_polaron_mass_m_e": 0.73, "mean_longitudinal_polar_phonon_meV": 28}, "structure": {"cell": {"a": 5.889}, "sites": [["Ca", "3c", 0, 0.5, 0.5], ["As", "1b", 0.5, 0.5, 0.5], ["Br", "3d", 0.5, 0, 0]], "relaxed_in": "r²SCAN+rVV10", "starting_structure": "a calculated one from the Materials Project"}, "ground_state": {"method": "r²SCAN+rVV10", "program": "dft", "energy_above_hull_meV_per_atom": 0, "magnetic_order": "none"}, "notes_on_the_results": {"notes": ["ε∞ is 4.57 and ε₀ is 9.62, and 1/ε∞ − 1/ε₀, as a mean over directions, is 0.115. The longitudinal polar modes that screen most lie between 24 and 32 meV.", "Electrons, at Γ: the conductivity mass is 0.49, and α uses ⟨√m⟩² = 0.48, over 3 bands. Summed over the polar modes, α is 1.80, and with a mean phonon of 28 meV the length √(ħ/2mω) is 16.8 Å. The polaron is bound by 51.7 meV, and its mass is 0.70. The bands' mixing, which is left out, would make the polaron heavier. By direction and band, the masses run from about 0.29 to 1.7 or more, so one mass stands for them only roughly.", "Holes, at Γ: the conductivity mass is 0.52, and α uses ⟨√m⟩² = 0.47, over 3 bands. Summed over the polar modes, α is 1.78, and with a mean phonon of 28 meV the length √(ħ/2mω) is 16.9 Å. The polaron is bound by 51.1 meV, and its mass is 0.73. The bands' mixing, which is left out, would make the polaron heavier."]}, "run_times": {"this_property": ["r²SCAN+rVV10 finite-difference Γ-point phonons with their ground state (7 atoms, 5×5×5 k-mesh): 23 s on 16 vCPUs (AMD EPYC).", "r²SCAN DFPT permittivity and Born charges with their ground state (7 atoms, 5×5×5 k-mesh, further k-points of its own for the field's response): 27 s on 4 vCPUs (AMD EPYC).", "r²SCAN+rVV10 single point with band energies (7 atoms, 54 k-points, bands at 49 k-points): 11 s on 4 vCPUs (AMD EPYC).", "Together these used 8.7 vCPU-minutes."]}}